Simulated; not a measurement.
{"formula": "Al2VBr8", "space_group": "C2/c", "property": "band gap", "method": {"name": "HSE06, without phonons or spin–orbit coupling", "program": "dft", "known_error": "In our tests on 44 magnetic insulators of 3d metals, HSE06 missed the measured gap, mostly an edge of absorption, by 0.7 eV on average, and was usually too wide."}, "notes": ["Excitations within a partly filled d shell can absorb light far below this gap.", "Coordinates of k are in the reciprocal axes of the conventional cell.", "The remaining notes are on the crystal's structure and ground state.", "r²SCAN+U+rVV10 can choose the wrong magnetic order, or give one to a crystal that really has none."], "structure": {"cell": {"a": 18.051, "b": 7.9, "c": 12.342, "beta": 131.64}, "sites": [["Al", "8f", 0.0877, 0.2532, 0.0326], ["V", "4e", 0, 1.007, 0.25], ["Br", "8f", 0.0734, 0.231, 0.6923], ["Br", "8f", 0.0884, 0.2543, 0.2228], ["Br", "8f", 0.1596, 0.0083, 0.0298], ["Br", "8f", 0.166, 0.4899, 0.0521]], "relaxed_in": "r²SCAN+U+rVV10 (U = 1 eV on V)", "starting_structure": "a guess, made by putting other elements into another crystal's structure, and relaxing or resizing it with learned potentials"}, "values": {"band_gap_eV": 4.3, "gap_type": "indirect", "valence_top_at": "zone-boundary point k = (0.5, 0.5, −0.5)", "conduction_bottom_at": "Γ", "least_direct_gap_eV": 4.34, "least_direct_gap_at": "Γ", "sizes_of_the_largest_moments_within_atomic_spheres_μB": {"V": 2.59}}, "ground_state": {"method": "r²SCAN+U+rVV10", "program": "dft", "energy_above_hull_meV_per_atom": 0, "band_gap_eV": 3.29, "magnetic_order": "antiferromagnetic"}, "run_times": {"this_property": ["HSE06 single point with band energies (22 atoms, 12 k-points, bands at 4 k-points, spin-polarised): 61 s on 32 vCPUs (Intel Xeon)."]}}